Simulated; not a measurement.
{"formula": "Mn6SiB2", "space_group": "Immm", "property": "magnetic ground state among collinear orders", "method": {"name": "r²SCAN", "program": "dft", "known_error": "On metals of V to Ni other than oxides and halides in our tests, it told rightly whether a magnet has a net moment or is an antiferromagnet in 82 of 96, made strong magnets' net moments 14% too large on average, and gave moments to 13 of 22 that have no magnetic order. Its competing phases and elements may have used one too. Put on one zero, their energies agreed within 0.13 meV per atom in nine of ten, but about one magnetic run in fifty ended in another state."}, "notes": ["The moments are spins alone, and a site's is that within a sphere whose radius is about 0.4 of its atom's shortest bond.", "A label such as Mn1 counts that element's sites, in the structure's order.", "r²SCAN can give a metal moments that are too large, or that the real one lacks, and can choose the wrong order."], "caution": "Some of these results are doubtful; see the notes after them.", "structure": {"cell": {"a": 6.868, "b": 7.134, "c": 7.691}, "sites": [["Mn", "8l", 0, 0.2061, 0.2436], ["Mn", "8m", 0.3035, 0, 0.3215], ["Mn", "8n", 0.2866, 0.1946, 0], ["Si", "2a", 0, 0, 0], ["Si", "2c", 0.5, 0.5, 0], ["B", "4g", 0, 0.3728, 0], ["B", "4j", 0.5, 0, 0.1172]], "relaxed_in": "r²SCAN", "starting_structure": "a calculated one from the Alexandria database"}, "values": {"magnetic_order": "antiferromagnetic", "kind_of_order_is_decided_in_this_method": true, "net_moment_μB_per_formula_unit": 0.0, "site_moments_μB": {"Mn1": [2.95, -2.95], "Mn3": [2.72, -2.72]}, "list_of_orders": [{"order": "the ground state's order (spins opposed in all of the Mn1–Mn3 pairs at 2.56 Å)", "energy_meV_per_magnetic_atom": -135}, {"order": "spins opposed in none of the Mn1–Mn2 pairs at 2.54 Å, all of the Mn1–Mn3 pairs at 2.56 Å and all of the Mn2–Mn3 pairs at 2.65 Å (2.1 to 2.7 μB on Mn)", "energy_meV_per_magnetic_atom": -42}, {"order": "spins opposed in all of the Mn1–Mn2 pairs at 2.54 Å, none of the Mn1–Mn3 pairs at 2.56 Å and all of the Mn2–Mn3 pairs at 2.65 Å (2.1 to 2.5 μB on Mn)", "energy_meV_per_magnetic_atom": -34}, {"order": "parallel spins (2.6 μB on Mn)", "energy_meV_per_magnetic_atom": 0}]}, "ground_state": {"method": "r²SCAN", "program": "dft", "energy_above_hull_meV_per_atom": 85}, "notes_on_the_results": {"notes": ["By their coarse meshes of k-points, the list's energies can be several meV off.", "Spins are opposed in all of the Mn1–Mn3 pairs at 2.56 Å and in all at 2.72 Å. The spins form alternating (012) layers, 1.7 Å apart.", "This is the lowest state found from 85 collinear starts. The list's distances and energies, per magnetic atom, are from rougher runs with fewer k-points, on one structure close to the final one. With the two compared states relaxed and with the full k-points, this state lies 84 meV per magnetic atom below parallel spins. The list leaves out further states, from −30 up. The atoms that count as magnetic here are 2/3 of the Mn."]}}